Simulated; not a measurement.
{"formula": "Ag2CO3", "space_group": "P2_1/m", "property": "effective masses", "method": {"name": "r²SCAN without spin–orbit coupling or phonons, as the bare bands' conductivity masses, averaged over each edge's carriers at 300 K", "program": "The DFT code and BoltzTraP2 26.3.1"}, "notes": ["A carrier's mass is the harmonic mean over directions.", "The distance to the next band is the least at one k-point, among the states within 0.1 eV of the edge.", "Coordinates of k are in the reciprocal axes of the conventional cell.", "The remaining notes are on the crystal's structure and ground state.", "r²SCAN puts Cu's and Ag's filled d levels too high, so such a compound's gap is typically 0.8 to 1.5 eV too narrow, and can close."], "caution": "Some of these results are doubtful; see the notes after them.", "structure": {"cell": {"a": 3.181, "b": 9.642, "c": 4.905, "beta": 93.65}, "sites": [["Ag", "4f", 0.2363, 0.0716, 0.2007], ["C", "2e", 0.7977, 0.25, 0.7146], ["O", "2e", -0.0256, 0.25, 0.9601], ["O", "4f", 0.2897, 0.6348, 0.4069]], "relaxed_in": "r²SCAN", "starting_structure": "a calculated one from the Alexandria database"}, "values": {"electron_mass_mₑ": 0.73, "electron_masses_by_direction_mₑ": {"along b": 0.39, "at 13° from the normal to the ab plane": 0.98, "at 13° from a": 1.9}, "electron_density_of_states_mass_mₑ": 0.9, "effective_density_of_conduction_states_at_300_K_per_cm3": 2.1e+19, "conduction_bottom_at": "Γ", "distance_to_the_next_conduction_band_eV": 1.63, "hole_mass_mₑ": 1.2, "hole_masses_by_direction_mₑ": {"at 4° from [101]": 0.81, "along b": 0.84, "at 26° from a": 36}, "hole_density_of_states_mass_mₑ": 2.8, "effective_density_of_valence_states_at_300_K_per_cm3": 1.2e+20, "valence_top_at": "zone-boundary point k = (0, 0, 0.5)", "distance_to_the_next_valence_band_eV": 0.92}, "ground_state": {"method": "r²SCAN", "program": "dft", "energy_above_hull_meV_per_atom": 0, "magnetic_order": "none"}, "notes_on_the_results": {"notes": ["The gap of these bands, 0.81 eV, is well under HSE06's with spin–orbit coupling, 1.88, so their edges may be other states than the real ones, or have other shapes."], "on_the_method": {"known_error": "These bands' gap is far from HSE06's, which our tests don't cover, and a light band's mass can then be off by a factor of two or more."}}, "run_times": {"this_property": ["r²SCAN single point with band energies, 5 runs (12 atoms, 160 k-points): from 8 s (bands at 124 k-points) to 12 s (bands at 320 k-points) on 16 vCPUs (AMD EPYC), summing to 49 s.", "BoltzTraP2, band interpolation and Boltzmann transport (12 atoms, 3 bands, 638 irreducible k-points): 9 s on 4 vCPUs (AMD EPYC).", "Together these used 14 vCPU-minutes."]}}